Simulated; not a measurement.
{"formula": "C13H17NO3", "space_group": "Cc", "property": "band gap", "method": {"name": "HSE06, without phonons or spin–orbit coupling, but for the values that name the coupling", "program": "dft", "known_error": "In our tests on crystals of molecules or rare-gas atoms, HSE06's gap was 2 to 4.6 eV narrower than our G₀W₀'s and 3.8 narrower than one measured band gap, though 0.3 above one edge of absorption."}, "notes": ["Coordinates of k are in the reciprocal axes of the conventional cell."], "caution": "The crystal's structure or ground state is in some doubt; see the notes after the results.", "structure": {"cell": {"a": 14.759, "b": 9.381, "c": 9.51, "beta": 115.12}, "sites": [["C", "4a", 0, 0.0196, 0], ["C", "4a", 0.0191, 0.1677, 0.9604], ["C", "4a", 0.0972, 0.2745, 0.5415], ["C", "4a", 0.1651, 0.2457, 0.4631], ["C", "4a", 0.1868, 0.3533, 0.3806], ["C", "4a", 0.2035, 0.1094, 0.4652], ["C", "4a", 0.2439, 0.3244, 0.2994], ["C", "4a", 0.2594, 0.0802, 0.3823], ["C", "4a", 0.2795, 0.1872, 0.2986], ["C", "4a", 0.3168, 0.3134, 0.9494], ["C", "4a", 0.4172, 0.2412, 0.0138], ["C", "4a", 0.4448, 0.1795, 0.784], ["C", "4a", 0.4862, 0.2684, 0.933], ["H", "4a", 0.0178, 0.1752, 0.8453], ["H", "4a", 0.0546, 0.4324, 0.6247], ["H", "4a", 0.0919, 0.202, 0.0484], ["H", "4a", 0.1196, 0.2064, 0.645], ["H", "4a", 0.1579, 0.4596, 0.3799], ["H", "4a", 0.1902, 0.0257, 0.533], ["H", "4a", 0.2586, 0.4092, 0.2344], ["H", "4a", 0.263, 0.2477, 0.9708], ["H", "4a", 0.2882, -0.0262, 0.3842], ["H", "4a", 0.2889, 0.3387, 0.8262], ["H", "4a", 0.3248, 0.4143, 1.011], ["H", "4a", 0.324, 0.164, 0.2352], ["H", "4a", 0.3675, 0.2081, 0.7096], ["H", "4a", 0.4488, 0.0661, 0.8111], ["H", "4a", 0.4895, 0.199, 0.7192], ["H", "4a", 0.4632, 0.2604, 0.4673], ["H", "4a", 0.4904, 0.4428, 0.7925], ["O", "4a", 0.104, 0.4202, 0.583], ["O", "4a", 0.4399, 0.1546, 0.1192], ["O", "4a", 0.5005, 0.4895, 0.1274], ["N", "4a", 0.4832, 0.418, 0.8922]], "relaxed_in": "r²SCAN+rVV10", "starting_structure": "a measured one from the Crystallography Open Database"}, "values": {"band_gap_eV": 5.17, "gap_type": "direct", "valence_top_at": "Γ", "conduction_bottom_at": "Γ", "least_direct_gap_eV": 5.17, "band_gap_with_spin_orbit_eV": 5.17}, "ground_state": {"method": "r²SCAN+rVV10", "program": "dft", "energy_above_hull_meV_per_atom": 148, "band_gap_eV": 4.02, "magnetic_order": "none"}, "notes_on_the_results": {"notes": ["The valence bands are as high at the zone-boundary point k = (0.5, 0.5, −0.5), to within 0.01 eV.", "Spin–orbit coupling doesn't change the gap in r²SCAN on this structure, and so is taken not to change HSE06's.", "The remaining notes are on the crystal's structure and ground state.", "The crystal's relaxation moved far from the starting structure.", "Its volume ends 10% smaller than in the measured structure from which it began. The calculation leaves out thermal and zero-point expansion."]}, "run_times": {"this_property": ["HSE06 single point with band energies (68 atoms, 12 k-points, bands at 3 k-points): 46 s on 16 vCPUs (Intel Xeon).", "r²SCAN single point, 2 runs (68 atoms): 17 s (18 k-points) and 27 s (60 k-points) on 16 vCPUs (Intel Xeon).", "r²SCAN single point with band energies, 2 runs (68 atoms, 18 k-points): 14 s (bands at 14 k-points) and 56 s (bands at 51 k-points) on 16 vCPUs.", "r²SCAN+SOC single point with band energies (68 atoms, 18 k-points, with a search for the band edges over many further k-points): 2.1 min on 16 vCPUs (Intel Xeon).", "Together these used 77 vCPU-minutes.", "Of these, the runs added for a study of the band edges with spin–orbit coupling (methods run: r²SCAN, r²SCAN+SOC) used 64 vCPU-minutes.", "A calculation may also rest on runs that weren't added for it."]}}